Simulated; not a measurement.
{"formula": "Mg2Co3Si", "space_group": "R-3m", "property": "altermagnetism and spin splitting", "method": {"name": "r²SCAN", "program": "dft", "known_error": "Its classing of a given order agreed with a second analysis for all 137 antiferromagnets in our tests, so it is as sure as the calculated order and structure."}, "notes": ["The remaining notes are on the crystal's structure and ground state.", "r²SCAN can give a metal moments that are too large, or that the real one lacks, and can choose the wrong order."], "caution": "The crystal's structure or ground state is in some doubt; see the notes after the results.", "values": {"is_altermagnet": false, "largest_spin_moment_within_a_sphere_μB": 1.58}, "structure": {"cell": {"a": 4.882, "c": 11.549}, "sites": [["Mg", "6c", 0, 0, 0.3775], ["Co", "9d", 0.5, 0, 0.5], ["Si", "3a", 0, 0, 0]], "relaxed_in": "r²SCAN", "starting_structure": "a calculated one, made by putting other elements into a structure from the Materials Project or the Crystallography Open Database and relaxing it with the learned potential PET-OMat"}, "ground_state": {"method": "r²SCAN", "program": "dft", "energy_above_hull_meV_per_atom": 0, "magnetic_order": "antiferromagnetic", "kind_of_order_is_decided_in_this_method": false}, "notes_on_the_results": {"notes": ["In the calculated order, spins are parallel out to 2.44 Å, and opposed in all of the Co–Co pairs at 4.10 Å and in none at 4.23 Å. The real crystal's pattern can be another.", "It isn't an altermagnet, since a translation takes one spin's atoms to the other's, which makes the two spins' bands the same at every k-point. None of the orders that were searched is one.", "The remaining notes are on the crystal's structure and ground state.", "The magnetic order is undecided, since the lowest states are too close to rank with confidence."]}}